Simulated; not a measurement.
{"formula": "AgNbWO6", "space_group": "P-31c", "property": "infrared spectrum", "method": {"name": "r²SCAN, from the harmonic vibrations at Γ and the Born charges", "program": "dft", "known_error": "In our tests of r²SCAN on 200 measured infrared and Raman lines of 41 crystals, half of the frequencies were within 1.6% and nine in ten within 7%, soft ones worst, but no intensity was compared with a measurement."}, "notes": ["By symmetry, the optical modes are 3A1g + 8Eg, seen in Raman spectra alone; 5A2u + 9Eu, seen in infrared spectra alone; and 4A1u + 5A2g, seen in neither.", "Only a few kinds of bond are examined in naming a mode's motion, so it may also stretch others.", "The lines are at their harmonic, transverse frequencies, and a negative one is imaginary. Stability away from Γ wasn't calculated. Intensities are areas, averaged over directions and for a mole of the formula as it's written. A relative one has the largest as 100, and is null where symmetry forbids the line. Brackets give the direction of the field that is absorbed. Only the main shares of the kinetic energy are given.", "The values leave out spin–orbit coupling.", "The remaining notes are on the crystal's structure and ground state.", "r²SCAN puts Cu's and Ag's filled d levels too high, so such a compound's gap is typically 0.8 to 1.5 eV too narrow, and can close.", "With spin–orbit coupling a gap in r²SCAN is usually too narrow, so it needn't be nearer the real one than the gap without."], "caution": "Some of these results are doubtful; see the notes after them.", "values": {"infrared_active_lines": 14, "strongest_line_cm-1": null, "as_calculated_for_the_unstable_structure": {"strongest_line_cm-1": 250, "its_intensity_km_per_mol": 6833, "total_intensity_km_per_mol": 12573, "highest_polar_longitudinal_frequency_cm-1": 705, "lines": [{"frequency_cm-1": -117, "symmetry": "A2g", "relative_intensity": null, "raman_active": false, "kinetic_energy": "Nb 55%, W 45%"}, {"frequency_cm-1": -115, "symmetry": "A2u (∥ c)", "relative_intensity": 0, "raman_active": false, "kinetic_energy": "Nb 59%, W 40%"}, {"frequency_cm-1": 36, "symmetry": "Eg", "relative_intensity": null, "raman_active": true, "kinetic_energy": "W 49%, O 27%, Nb 24%"}, {"frequency_cm-1": 75, "symmetry": "A2g", "relative_intensity": null, "raman_active": false, "kinetic_energy": "W 43%, Nb 31%, O 26%"}, {"frequency_cm-1": 80, "symmetry": "Eu (⊥ c)", "relative_intensity": 0, "raman_active": false, "kinetic_energy": "Ag 98%"}, {"frequency_cm-1": 91, "symmetry": "A2u (∥ c)", "relative_intensity": 0, "raman_active": false, "kinetic_energy": "Ag 75%"}, {"frequency_cm-1": 95, "symmetry": "Eu (⊥ c)", "relative_intensity": 0, "raman_active": false, "kinetic_energy": "Ag 78%"}, {"frequency_cm-1": 98, "symmetry": "A1u", "relative_intensity": null, "raman_active": false, "kinetic_energy": "Ag 100%"}, {"frequency_cm-1": 158, "symmetry": "Eu (⊥ c)", "relative_intensity": 0, "raman_active": false, "kinetic_energy": "O 98%"}, {"frequency_cm-1": 182, "symmetry": "Eg", "relative_intensity": null, "raman_active": true, "kinetic_energy": "O 98%"}, {"frequency_cm-1": 228, "symmetry": "A2u (∥ c)", "relative_intensity": 0, "raman_active": false, "kinetic_energy": "O 90%"}, {"frequency_cm-1": 242, "symmetry": "A2g", "relative_intensity": null, "raman_active": false, "kinetic_energy": "O 96%"}, {"frequency_cm-1": 246, "symmetry": "A1u", "relative_intensity": null, "raman_active": false, "kinetic_energy": "O 100%"}, {"frequency_cm-1": 250, "symmetry": "Eu (⊥ c)", "relative_intensity": 100, "raman_active": false, "kinetic_energy": "O 77%, W 16%"}, {"frequency_cm-1": 252, "symmetry": "Eg", "relative_intensity": null, "raman_active": true, "kinetic_energy": "O 76%, W 16%"}, {"frequency_cm-1": 261, "symmetry": "A1g", "relative_intensity": null, "raman_active": true, "kinetic_energy": "O 100%"}, {"frequency_cm-1": 277, "symmetry": "Eu (⊥ c)", "relative_intensity": 4, "raman_active": false, "kinetic_energy": "Nb 64%, W 29%"}, {"frequency_cm-1": 279, "symmetry": "Eg", "relative_intensity": null, "raman_active": true, "kinetic_energy": "Nb 62%, W 30%"}, {"frequency_cm-1": 409, "symmetry": "Eu (⊥ c)", "relative_intensity": 59, "raman_active": false, "kinetic_energy": "O 99%"}, {"frequency_cm-1": 418, "symmetry": "Eg", "relative_intensity": null, "raman_active": true, "kinetic_energy": "O 99%"}, {"frequency_cm-1": 457, "symmetry": "A2g", "relative_intensity": null, "raman_active": false, "kinetic_energy": "O 99%", "motion": "stretches Nb–O and W–O"}, {"frequency_cm-1": 462, "symmetry": "A2u (∥ c)", "relative_intensity": 0, "raman_active": false, "kinetic_energy": "O 99%", "motion": "stretches Nb–O"}, {"frequency_cm-1": 487, "symmetry": "Eg", "relative_intensity": null, "raman_active": true, "kinetic_energy": "O 99%", "motion": "stretches Nb–O"}, {"frequency_cm-1": 502, "symmetry": "Eu (⊥ c)", "relative_intensity": 0, "raman_active": false, "kinetic_energy": "O 99%", "motion": "stretches Nb–O"}, {"frequency_cm-1": 553, "symmetry": "Eg", "relative_intensity": null, "raman_active": true, "kinetic_energy": "O 99%", "motion": "stretches W–O"}, {"frequency_cm-1": 563, "symmetry": "Eu (⊥ c)", "relative_intensity": 2, "raman_active": false, "kinetic_energy": "O 99%", "motion": "stretches W–O"}, {"frequency_cm-1": 570, "symmetry": "A2u (∥ c)", "relative_intensity": 17, "raman_active": false, "kinetic_energy": "O 78%", "motion": "stretches W–O"}, {"frequency_cm-1": 657, "symmetry": "Eg", "relative_intensity": null, "raman_active": true, "kinetic_energy": "O 94%", "motion": "stretches W–O and Nb–O"}, {"frequency_cm-1": 663, "symmetry": "A2g", "relative_intensity": null, "raman_active": false, "kinetic_energy": "O 79%", "motion": "stretches W–O"}, {"frequency_cm-1": 666, "symmetry": "Eu (⊥ c)", "relative_intensity": 0, "raman_active": false, "kinetic_energy": "O 94%", "motion": "stretches W–O and Nb–O"}, {"frequency_cm-1": 688, "symmetry": "A1u", "relative_intensity": null, "raman_active": false, "kinetic_energy": "O 100%", "motion": "stretches Nb–O"}, {"frequency_cm-1": 692, "symmetry": "A1g", "relative_intensity": null, "raman_active": true, "kinetic_energy": "O 100%", "motion": "stretches Nb–O"}, {"frequency_cm-1": 785, "symmetry": "A1g", "relative_intensity": null, "raman_active": true, "kinetic_energy": "O 100%", "motion": "stretches W–O"}, {"frequency_cm-1": 787, "symmetry": "A1u", "relative_intensity": null, "raman_active": false, "kinetic_energy": "O 100%", "motion": "stretches W–O"}]}}, "structure": {"cell": {"a": 5.236, "c": 9.983}, "sites": [["Ag", "2b", 0, 0, 0], ["Nb", "2c", "1/3", "2/3", 0.25], ["W", "2d", "2/3", "1/3", 0.25], ["O", "12i", 0.0094, 0.3857, 0.6424]], "relaxed_in": "r²SCAN", "starting_structure": "a calculated one from the Alexandria database"}, "ground_state": {"method": "r²SCAN", "program": "dft", "energy_above_hull_meV_per_atom": 64, "magnetic_order": "none"}, "notes_on_the_results": {"notes": ["No line or strength counts as a value, since the structure is unstable.", "The Born charges, as means over directions and each element's atoms, are 1.34 for Ag, 6.52 for Nb, 7.53 for W and −2.57 for O. A line's dipole needn't follow from the mean Born charges, since their principal values run from 3.31 to 8.12 for Nb, from 4.55 to 9.03 for W and from −4.74 to −0.91 for O.", "An imaginary frequency means that in r²SCAN the crystal would distort along that vibration. Moving the atoms along the vibration at 117i cm⁻¹ would lower the space group to P-3."]}, "run_times": {"this_property": ["r²SCAN DFPT Γ-point phonons, permittivity and Born charges with their ground state (18 atoms, 75 k-points, further k-points of its own for the field's response): 79 s on 16 vCPUs (Intel Xeon)."]}}